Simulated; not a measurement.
{"formula": "BiMnRhO6", "space_group": "P4_2nm", "property": "magnetic ground state among collinear orders", "method": {"name": "r²SCAN+U (U = 1.7 eV on Mn)", "program": "dft", "known_error": "On oxides and halides with a U in our tests, it told rightly whether a magnet has a net moment or is an antiferromagnet in 158 of 184, missed measured ordered moments by 0.3 μB on average, and gave an order to 10 of 11 that really have none. Its competing phases and elements may have used any of our builds. Put on one zero, their energies agreed within 0.13 meV per atom in nine of ten, but about one magnetic run in fifty ended in another state."}, "notes": ["The moments are spins alone, and a site's is that within a sphere whose radius is about 0.4 of its atom's shortest bond.", "A label such as O1 counts that element's sites, in the structure's order.", "The values with spin–orbit coupling rest on a further run, with no atom moved and the spins started along c. All the others leave it out.", "The polarisation is averaged over about 0.1 eV."], "caution": "Some of these results are doubtful; see the notes after them.", "structure": {"cell": {"a": 4.656, "c": 9.428}, "sites": [["Bi", "2a", 0, 0, 0], ["Mn", "2a", 0, 0, 0.3328], ["Rh", "2a", 0, 0, 0.6678], ["O", "4c", 0.179, 0.179, 0.4942], ["O", "4c", 0.2019, 0.2019, 0.825], ["O", "4c", 0.198, 0.198, 0.1776]], "relaxed_in": "r²SCAN+U (U = 1.7 eV on Mn)", "starting_structure": "a calculated one from the Alexandria database"}, "values": {"magnetic_order": "ferromagnetic", "kind_of_order_is_decided_in_this_method": true, "net_moment_μB_per_formula_unit": 3.0, "magnetisation_T": 0.34, "site_moments_μB": {"Mn": 3.0, "Rh": -0.19, "O1": -0.03, "O2": -0.03, "O3": -0.06}, "spin_polarisation_at_fermi_level_percent": 100, "whole_band_gap_of_the_insulating_spin_eV": 0.41, "with_spin_orbit": {"sizes_of_spin_moments_μB": {"Mn": 3.0, "Rh": 0.19}, "net_spin_moment_μB_per_formula_unit": 3.0}, "without_it_on_the_same_k_points": {"sizes_of_spin_moments_μB": {"Mn": 3.0, "Rh": 0.19}, "net_spin_moment_μB_per_formula_unit": 3.0}, "list_of_orders": [{"order": "parallel spins", "energy_meV_per_magnetic_atom": 0}, {"order": "parallel spins with other moments on Rh", "energy_meV_per_magnetic_atom": 3.6}, {"order": "spins opposed in none of the Mn–Mn pairs at 4.65 Å and all at 5.74 Å", "energy_meV_per_magnetic_atom": 9.3}, {"order": "spins opposed in none of the Mn–Mn pairs at 4.65 Å and half at 5.74 Å", "energy_meV_per_magnetic_atom": 13.3}, {"order": "spins opposed in all of the Mn–Mn pairs at 4.65 Å and half at 5.74 Å", "energy_meV_per_magnetic_atom": 36}]}, "ground_state": {"method": "r²SCAN+U", "program": "dft", "energy_above_hull_meV_per_atom": 114}, "notes_on_the_results": {"notes": ["By their coarse meshes of k-points, the list's energies can be several meV off.", "This is the lowest state found from 16 collinear starts. The list's distances and energies, per Mn, are from rougher runs with fewer k-points, on the structure relaxed from parallel spins. The list leaves out further states, from +23 up.", "The electrons with a U may settle in several states, and this is the lowest that a search found in this cell.", "It is a half-metal, with its gap in the minority spin.", "The crystal comes out as a metal with its U, which suits insulators: a U favours moments, and an order of charges or orbitals that would open a gap can be missed."]}}